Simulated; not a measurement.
{"formula": "Ca2CrSbO6", "space_group": "P2_1/c", "property": "surface energy and band edges", "of": {"face": "(1 0 -1)", "termination": "2 O, with O at 0.62 Å beneath it as cut"}, "method": {"name": "r²SCAN+U (U = 1 eV on Cr) on a slab, with HSE06 for the band edges that are marked so", "program": "dft", "known_error": "Magnets with a gap are untested, and on ten faces of other crystals ionisation energies were on average 0.8 eV too low in r²SCAN and 0.4 eV off in HSE06, and up to 1.7 and 1.1 too low. No slab in those tests had a U."}, "notes": ["The slab was started in the crystal's magnetic order, and no other was tried at the face.", "The band edges are the crystal's own, and leave out the face's states in the gap.", "The moments are sizes, for each element's outermost atoms, however deep those lie. Each is within a sphere whose radius is about 0.4 of its atom's shortest bond, so a change in that bond at the face changes the value by that alone.", "The cut breaks 14.1 Ca–O (2.32 to 2.58 Å), 4.7 Cr–O (2.01 Å) and 4.7 Sb–O (1.98 Å) bonds per nm², for the two new faces together.", "With a U, the d or f electrons at a face may have several states, and no other was sought.", "The slab is bare and stoichiometric. A learned potential (PET-OMat) chose its cut and starting positions, from which r²SCAN+U relaxed it, with its middle held. A reconstruction may have been missed.", "The values leave out spin–orbit coupling.", "The remaining notes are on the crystal's structure and ground state.", "In our tests on oxides, the gap in r²SCAN with a U missed measured ones by 0.5 eV on average, and was about as often too wide as too narrow.", "r²SCAN+U can choose the wrong magnetic order, or give one to a crystal that really has none."], "values": {"surface_energy_J_per_m2": 1.59, "ionisation_energy_eV": 5.52, "electron_affinity_eV": 3.25, "ionisation_energy_hse06_eV": 6.43, "electron_affinity_hse06_eV": 2.84, "gap_at_face_eV": 1.24, "filled_surface_states_above_valence_top_eV": 0.37, "empty_surface_states_below_conduction_bottom_eV": 0.66, "tensile_surface_stress_averaged_over_directions_N_per_m": 1.9, "outer_atoms_move_out_from_slab_middle_A": {"O": -0.18}, "moment_within_spheres_of_topmost_atoms_μB": {"Cr": 2.21}, "their_moment_within_spheres_in_the_crystal_μB": {"Cr": 2.44}}, "structure": {"cell": {"a": 5.404, "b": 5.518, "c": 9.386, "beta": 124.93}, "sites": [["Ca", "4e", 0.2376, 0.0485, 0.7493], ["Cr", "2a", 0, 0, 0], ["Sb", "2d", 0.5, 0, 0.5], ["O", "4e", 0.1593, 0.2044, 0.4542], ["O", "4e", 0.2506, 0.7074, 0.4528], ["O", "4e", 0.3403, 0.0266, 0.251]], "relaxed_in": "r²SCAN+U (U = 1 eV on Cr)", "starting_structure": "a calculated one from the Open Quantum Materials Database", "slab": {"atoms": 60, "thickness_A": 16.2, "surface_cell": {"a": 5.52, "b": 7.7, "gamma": 90.0}}}, "ground_state": {"method": "r²SCAN+U", "program": "dft", "energy_above_hull_meV_per_atom": 0, "magnetic_order": "ferromagnetic"}, "notes_on_the_results": {"notes": ["The remaining notes are on the crystal's structure and ground state.", "The gap depends on the magnetic order: on the k-points of the final runs in r²SCAN+U, an order with opposed spins at +2.5 meV per Cr has a gap about 0.3 eV wider than the given order's."]}, "run_times": {"this_property": ["The learned potential PET-OMat, first guess at the structure, which DFT may not use (20 atoms): 11 s on 4 vCPUs (Intel Xeon).", "The learned potential PET-OMat, screening and relaxations of candidate slabs, 3 runs (at most 96 atoms): from 88 s (1 face) to 6.1 min (14 faces) on 16 vCPUs (AMD EPYC), summing to 9.8 min.", "r²SCAN+U single point, 13 runs (spin-polarised): from 10 s (20 atoms, 60 k-points) to 3.6 min (60 atoms, 16 k-points, cell with vacuum) on 16 vCPUs, summing to 12 min.", "r²SCAN+U relaxation in a fixed cell, 6 runs (9 k-points, spin-polarised, cell with vacuum): from 58 s (40 atoms, 5 steps) to 1.9 min (60 atoms, 6 steps) on 16 vCPUs (AMD EPYC), summing to 7.8 min.", "r²SCAN+U single point with band energies, 3 runs (60 atoms, spin-polarised, cell with vacuum): from 3.3 min (12 k-points, bands at 22 k-points) to 5.2 min (16 k-points, bands at 38 k-points) on 16 vCPUs (AMD EPYC), summing to 12 min.", "r²SCAN+U single point with band energies (20 atoms, 36 k-points, bands at 1 k-point, spin-polarised): 16 s on 4 vCPUs (AMD EPYC).", "HSE06 single point with band energies (20 atoms, 36 k-points, bands at 1 k-point, spin-polarised): 73 s on 16 vCPUs (AMD EPYC).", "HSE06 single point, 3 runs (40 atoms, spin-polarised, cell with vacuum): from 21 min (6 k-points) to 24 min (9 k-points) on 16 vCPUs (AMD EPYC), summing to 67 min.", "Together these used 29 vCPU-hours.", "These runs were for 3 cuts of its faces together."]}}